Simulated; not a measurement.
{"formula": "MgZnO2", "space_group": "P3m1", "property": "second-order optical susceptibility", "method": {"name": "r²SCAN perturbation theory to third order, for the electrons at low frequency with the ions held", "program": "The DFT code, with our own scripts for the figures over directions", "known_error": "In our tests on 17 crystals with gaps over 1.5 eV in r²SCAN, a main entry was typically 15% from the one measured with infrared light and at worst 3 times it, in NaNO₂, and small entries were far rougher."}, "notes": ["The response has local fields but no excitons, and keeps r²SCAN's own gap, which is about 2.3 eV on its k-mesh, though a mesh can miss the band edges.", "d is half of χ⁽²⁾, in Voigt's notation with x along a and z along c. Symmetry, and Kleinman's at low frequency, gives the entries that aren't listed, and all change sign in the inverted crystal.", "A powder's d is Kurtz and Perry's root mean square over orientations, which ignores phase matching. The largest d is a size, without its sign.", "Miller's ratio is the powder's d over the cube of the mean linear susceptibility.", "r²SCAN can make the gap of an oxide of Zn far too narrow and the electrons' response too large, as in our tests it made ZnO's d₃₃ three times what Zu et al. (arXiv:2304.14532) measured.", "The remaining notes are on the crystal's structure and ground state.", "The gap of an oxide of Zn, Cd, In or tetravalent Sn in r²SCAN is often half the real one."], "values": {"powder_d_pm_per_V": 3.41, "largest_d_with_pump_and_harmonic_polarised_alike_pm_per_V": 6.9, "light_polarised_for_that_d": "along c", "d_pm_per_V": {"d33": 6.9, "d31": -2.5, "d22": 1.64}, "refractive_indices_for_light_polarised": {"across c": 1.856, "along c": 1.848}, "miller_ratio_pm_per_V": 0.237}, "structure": {"cell": {"a": 3.261, "c": 5.128}, "sites": [["Mg", "1a", 0, 0, 0], ["Zn", "1b", "1/3", "2/3", 0.4939], ["O", "1a", 0, 0, 0.6131], ["O", "1b", "1/3", "2/3", 0.1078]], "relaxed_in": "r²SCAN", "starting_structure": "a calculated one from the Materials Project"}, "ground_state": {"method": "r²SCAN", "program": "dft", "energy_above_hull_meV_per_atom": 53, "magnetic_order": "none"}, "run_times": {"this_property": ["r²SCAN DFPT Raman tensors and χ⁽²⁾ with their ground state (4 atoms, 245 k-points, 486-point k-mesh for the density and further k-points of its own for the field's response): 32 s on 16 vCPUs (AMD EPYC)."]}}